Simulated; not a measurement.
{"formula": "CoNi14Ru", "space_group": "Amm2", "property": "orbital make-up of the electronic states", "method": {"name": "r²SCAN, with Löwdin's projections of the states", "program": "our DFT code", "known_error": "In our tests on 61 crystals, our DFT code and VASP agreed within 0.05 eV on a centre and 1 point on a share nine times in ten, but another choice of orbitals often changes a share by 10 to 60% of itself, and typically moves a centre by 0.1 eV, or by 0.3 for an early metal's d and 0.7 for a metal's p."}, "notes": ["Our DFT code projects the states on free atoms' orbitals, made orthogonal by Löwdin's method, and our own script averages over energy, so counts and shares are approximate.", "A shell's centre is the mean energy of the middle 80% of its filled states, over all its element's atoms, and its marks are the means around their 10% and 90% points. Its count includes its share of the bonds, so a formally empty shell has one too.", "Energies are from the Fermi level, and states are counted down to −12 eV. A shell may have gaps between its marks, so its centre is a mean and needn't be a level. Weight in a distant band can pull a mark far out, and the centre too.", "Densities of states are of both spins, and are converged to about 5%, except beside narrow peaks and in dips. Those at the Fermi level are averaged over about 0.1 eV, so beside a steep edge they take in its tail.", "The rest of the states lies in shells that aren't named, such as most elements' outer s, or in no orbital, as between the atoms. Most metals' empty p shells aren't projected on, so their neighbours' counts and shares take in part of that weight.", "The remaining notes are on the crystal's structure and ground state.", "r²SCAN puts the magnetic metals Cr, Fe and Co too low in energy beside many of their compounds, so one that has been made can seem unstable, most of all where that element is among its competing phases.", "r²SCAN can give a metal moments that are too large, or that the real one lacks, and can choose the wrong order."], "caution": "The crystal's structure or ground state is in some doubt; see the notes after the results.", "structure": {"cell": {"a": 8.11, "b": 4.957, "c": 8.61}, "sites": [["Co", "2a", 0, 0, 0], ["Ni", "2b", 0.5, 0, 0.1684], ["Ni", "2b", 0.5, 0, 0.6694], ["Ni", "4c", 0.2489, 0, 0.836], ["Ni", "4c", 0.2531, 0, 0.3345], ["Ni", "4d", 0, 0.2485, 0.2491], ["Ni", "4e", 0.5, 0.2495, 0.9179], ["Ni", "8f", 0.2522, 0.2476, 0.0857], ["Ru", "2a", 0, 0, 0.4995]], "relaxed_in": "r²SCAN", "starting_structure": "a calculated one from the Alexandria database"}, "values": {"filled_shells": {"Co 3d": {"electrons_per_atom": 7.7, "centre_eV": -2.94, "lower_mark_eV": -5.1, "upper_mark_eV": -0.8}, "Ni 3d": {"electrons_per_atom": 8.8, "centre_eV": -2.36, "lower_mark_eV": -4.4, "upper_mark_eV": -0.7}, "Ru 4d": {"electrons_per_atom": 7.5, "centre_eV": -3.22, "lower_mark_eV": -5.6, "upper_mark_eV": -0.6}}, "states_at_the_fermi_level_per_eV_per_atom": 1.06, "mean_states_per_eV_per_atom_in_ranges_from_the_fermi_level": {"−1.5 to 0 eV": 1.72, "−0.3 to 0 eV": 1.11, "0 to 0.3 eV": 1.15, "0 to 1.5 eV": 0.76}, "shares_at_the_fermi_level_percent": {"Ni 3d": 83, "Co 3d": 5, "Ru 4d": 4, "the rest": 7}, "states_at_the_fermi_level_per_eV_per_atom_of_its_element": {"Co 3d": 0.92, "Ni 3d": 1.01, "Ru 4d": 0.71}}, "ground_state": {"method": "r²SCAN", "program": "our DFT code", "energy_above_hull_meV_per_atom": 48, "magnetic_order": "ferromagnetic"}, "notes_on_the_results": {"notes": ["Within 1.5 eV of the Fermi level the density of states, per eV and atom and averaged over about 0.1 eV, is highest (2.92) at the lower end of that range. Within 1.5 eV of the Fermi level it is lowest (0.34) at +1.40 eV.", "The remaining notes are on the crystal's structure and ground state.", "The ground state leaves out spin–orbit coupling, which is strong on Ru, and can change or remove the moments, and with them the order and any gap."]}, "run_times": {"this_property": ["Our DFT code, r²SCAN single point with density of states (16 atoms, 320 k-points, 1,800-point k-mesh for the density of states, spin-polarised): 8.8 min on 16 vCPUs (Intel Xeon)."]}}